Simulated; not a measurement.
{"formula": "Y3C2Bi", "space_group": "P6_3/mmc", "property": "Bader charges", "method": {"name": "r²SCAN, with Bader's analysis of the density", "program": "our DFT code", "known_error": "In our tests on over 100 crystals, our DFT code's and VASP's mean charges of an element differed by 0.01 e in the median, and by about 0.3 e at most, in perchlorates, where our DFT code's match a calculation with all the electrons."}, "notes": ["Sites are numbered by element in the order of the structure's list, and are given only where an element's atoms differ by 0.05 e or more.", "A Bader charge is not an oxidation state: in a salt it's usually smaller, and in an alloy it also counts how the atoms share the space.", "Our own script averages the atoms' charges, and gives any maximum of the density on a bond between two like atoms of a non-metal or metalloid to those atoms.", "Electrons between the atoms, as in an electride, count as an atom's unless the density has a maximum there.", "The values leave out spin–orbit coupling."], "values": {"mean_charges_e": {"Y": 1.76, "C": -2.21, "Bi": -0.85}, "charges_of_unlike_sites_e": {"Y1": 1.86, "Y2": 1.7}, "mean_basin_volumes_Å3": {"Y": 15.4, "C": 20.4, "Bi": 39.4}}, "structure": {"cell": {"a": 3.632, "c": 22.126}, "sites": [["Y", "2a", 0, 0, 0], ["Y", "4f", "1/3", "2/3", 0.1245], ["C", "4f", "1/3", "2/3", 0.5715], ["Bi", "2b", 0, 0, 0.25]], "relaxed_in": "r²SCAN", "starting_structure": "a calculated one from the Open Quantum Materials Database"}, "ground_state": {"method": "r²SCAN", "program": "our DFT code", "energy_above_hull_meV_per_atom": 100, "magnetic_order": "none"}, "run_times": {"this_property": ["Our DFT code, r²SCAN single point with Bader charges (12 atoms, 588 k-points): 33 s on 4 vCPUs (Intel Xeon)."]}}